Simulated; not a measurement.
{"material": "Au(111) on Re-ended ReB₂(0001) (rhenium diboride structure)", "family": "metal films on borides", "design": {"metal": "Au(111)", "substrate": "ReB2(0001):Re"}, "interface": "Au(111) on Re-ended ReB₂(0001) (rhenium diboride structure)", "metal_structure": "fcc", "model": "A clean film on a clean face, at 0 K. It is strained to a common cell with at least six of its atoms to a layer, and never to a smaller one or a multiple of that, even where the two lattices match, so it usually meets the face at many different sites. The work of adhesion is the work to part them, or twice the metal's surface energy if that is less. The contact angle follows from it by the Young–Dupré equation.", "method": "r²SCAN+rVV10 with PAW at 450 eV, in the DFT code. The learned potential PET-MAD searched for the face's reconstruction and the film's placing, and DFT relaxed the lowest that it found, with the ceramic's lower half held and the film's outer layers rigid. There is no dipole correction. Each material's crystal and surface energy, and an insulator's band edges, were calculated once beforehand, and aren't among this design's timed runs.", "check_against_measurements": {"summary": "The work of adhesion was compared with published wetting, mostly read at second hand (Samsonov 1973, Passerone 2006 and 2007, and others). Nearly all is of liquid drops, whose works were divided by 0.78, the median ratio of the liquids' measured tensions to the calculated surface energies. On 18 pairs, changes were 1.21 J/m² off, against 1.36 for predicting none. All 18 were calculated to wet fully, though 13 were measured at over 90°, perhaps on oxidised faces. Each value is then twice the metal's surface energy, whatever the substrate. With one disputed pair, Cu on TiB₂, the method is no better than predicting no change. The height is unchecked. Those pairs are all on TiB₂, ZrB₂ and HfB₂, so the other borides are unchecked, as are films of Sb, Bi and compounds.", "properties": {"work of adhesion": {"bar": "missed, with an error in a change of 1.21 J/m² where at most 0.45 was allowed, and 55% of signs right where 80% were needed", "least_change_taken_as_resolved": "1.3 J/m²"}}}, "warnings": ["This face's ending names its highest atoms, or an ionic crystal's highest cation, which needn't make up its whole outer plane."], "work_of_adhesion_J_per_m2": 2.45, "work_to_part_J_per_m2": 3.26, "work_to_part_before_sides_relax_J_per_m2": 3.37, "work_to_part_by_PET_MAD_J_per_m2": 2.88, "contact_angle_degrees": 0, "metal_surface_energy_J_per_m2": 1.22, "ceramic_surface_energy_mean_of_both_faces_J_per_m2": 4.27, "first_layer_above_highest_ceramic_atom_angstrom": 2.44, "first_layer_to_nearest_ceramic_atom": {"Au–Re": {"least_angstrom": 2.69, "mean_angstrom": 2.74}, "Au–B": {"least_angstrom": 3.71, "mean_angstrom": 4.0}}, "in_the_top_angstrom_of_a_cell_of_the_bare_face": "1 Re", "area_angstrom2": 50.9, "film_principal_strains": [-0.0007, -0.0007], "angle_as_laid_between_film_shortest_in_plane_bond_and_face_shortest_repeat_degrees": 21.8, "k_mesh": [4, 4, 1], "crystals": ["ReB₂ is indexed in P63/mmc, with a = 2.897 Å, c = 7.457 Å, as DFT relaxed it. It started from the Crystallography Open Database's entry 2310090, which PET-MAD relaxed first."], "structure_relaxed_by_PET_MAD": {"cell_angstrom": [[-1.449, 7.527, 0.0], [-7.243, 2.509, 0.0], [0.0, 0.0, 33.514]], "elements": ["Re", "Re", "Re", "Re", "Re", "Re", "Re", "B", "B", "B", "B", "B", "B", "B", "B", "B", "B", "B", "B", "B", "B", "Re", "Re", "Re", "Re", "Re", "Re", "Re", "B", "B", "B", "B", "B", "B", "B", "B", "B", "B", "B", "B", "B", "B", "Re", "Re", "Re", "Re", "Re", "Re", "Re", "B", "B", "B", "B", "B", "B", "B", "B", "B", "B", "B", "B", "B", "B", "Re", "Re", "Re", "Re", "Re", "Re", "Re", "B", "B", "B", "B", "B", "B", "B", "B", "B", "B", "B", "B", "B", "B", "Au", "Au", "Au", "Au", "Au", "Au", "Au", "Au", "Au", "Au", "Au", "Au", "Au", "Au", "Au", "Au", "Au", "Au", "Au", "Au", "Au", "Au", "Au", "Au", "Au", "Au", "Au", "Au"], "positions_angstrom": [[-1.368, 4.214, 18.289], [-5.793, 6.659, 18.292], [-7.258, 4.076, 18.289], [-4.324, 4.185, 18.29], [-7.249, 9.19, 18.295], [-2.974, 1.724, 18.288], [-2.93, 6.692, 18.29], [-2.88, 3.362, 16.874], [-7.235, 5.818, 16.879], [-1.483, 0.834, 16.876], [-5.79, 3.339, 16.868], [-1.459, 5.853, 16.866], [-5.799, 8.349, 16.869], [-4.35, 5.845, 16.851], [-1.442, 4.177, 16.149], [-5.795, 6.678, 16.144], [-7.25, 4.169, 16.149], [-4.344, 4.182, 16.143], [-7.246, 9.194, 16.145], [-2.905, 1.675, 16.149], [-2.909, 6.686, 16.143], [-2.896, 3.345, 14.628], [-7.243, 5.847, 14.63], [-1.454, 0.833, 14.629], [-5.795, 3.34, 14.628], [-1.45, 5.852, 14.627], [-5.797, 8.359, 14.628], [-4.348, 5.85, 14.624], [-1.449, 4.179, 13.113], [-5.798, 6.688, 13.111], [-7.246, 4.178, 13.113], [-4.347, 4.178, 13.111], [-7.245, 9.197, 13.112], [-2.9, 1.671, 13.113], [-2.899, 6.689, 13.111], [-2.899, 3.344, 12.397], [-7.245, 5.853, 12.398], [-1.451, 0.835, 12.397], [-5.797, 3.344, 12.397], [-1.45, 5.853, 12.396], [-5.797, 8.362, 12.397], [-4.348, 5.853, 12.395], [-1.449, 4.182, 10.878], [-5.794, 6.691, 10.878], [-7.243, 4.182, 10.878], [-4.346, 4.182, 10.878], [-7.243, 9.2, 10.878], [-2.897, 1.673, 10.878], [-2.897, 6.691, 10.878], [-2.897, 3.345, 9.368], [-7.243, 5.854, 9.368], [-1.448, 0.836, 9.368], [-5.794, 3.345, 9.368], [-1.448, 5.854, 9.368], [-5.794, 8.363, 9.368], [-4.346, 5.854, 9.368], [-1.448, 4.182, 8.676], [-5.794, 6.69, 8.676], [-7.243, 4.182, 8.676], [-4.345, 4.182, 8.676], [-7.243, 9.2, 8.676], [-2.897, 1.672, 8.676], [-2.897, 6.69, 8.676], [-2.896, 3.345, 7.167], [-7.242, 5.854, 7.167], [-1.448, 0.836, 7.167], [-5.794, 3.345, 7.167], [-1.448, 5.854, 7.167], [-5.794, 8.363, 7.167], [-4.345, 5.854, 7.167], [-2.896, 5.017, 5.5], [-7.242, 7.526, 5.5], [-1.448, 2.508, 5.5], [-5.794, 5.017, 5.5], [-8.691, 10.036, 5.5], [-4.345, 2.508, 5.5], [-4.345, 7.526, 5.5], [-4.345, 4.181, 5.547], [-1.448, 4.181, 5.547], [-2.896, 1.672, 5.547], [-7.242, 4.181, 5.547], [-2.896, 6.69, 5.547], [-7.242, 9.199, 5.547], [-5.793, 6.69, 5.547], [-3.856, 8.577, 20.844], [-6.164, 10.369, 20.697], [-8.481, 12.441, 20.848], [-10.925, 14.012, 20.842], [-5.81, 13.349, 20.65], [-6.794, 7.636, 20.699], [-8.834, 9.554, 20.697], [-3.327, 7.119, 23.213], [-5.624, 8.921, 23.185], [-7.878, 10.728, 23.188], [-10.17, 12.518, 23.248], [-5.224, 11.801, 23.207], [-7.466, 13.615, 23.214], [-8.314, 7.872, 23.184], [-2.724, 5.59, 25.647], [-5.0, 7.382, 25.647], [-7.277, 9.174, 25.647], [-9.553, 10.967, 25.647], [-4.586, 10.25, 25.647], [-6.863, 12.042, 25.647], [-9.139, 13.834, 25.647], [-3.966, 8.697, 28.014], [-6.242, 10.489, 28.014], [-8.518, 12.281, 28.014], [-10.795, 14.073, 28.014], [-5.828, 13.356, 28.014], [-6.656, 7.621, 28.014], [-8.932, 9.413, 28.014]]}, "structure_relaxed_by_DFT": {"cell_angstrom": [[-1.449, 7.527, 0.0], [-7.243, 2.509, 0.0], [0.0, 0.0, 33.514]], "elements": ["Re", "Re", "Re", "Re", "Re", "Re", "Re", "B", "B", "B", "B", "B", "B", "B", "B", "B", "B", "B", "B", "B", "B", "Re", "Re", "Re", "Re", "Re", "Re", "Re", "B", "B", "B", "B", "B", "B", "B", "B", "B", "B", "B", "B", "B", "B", "Re", "Re", "Re", "Re", "Re", "Re", "Re", "B", "B", "B", "B", "B", "B", "B", "B", "B", "B", "B", "B", "B", "B", "Re", "Re", "Re", "Re", "Re", "Re", "Re", "B", "B", "B", "B", "B", "B", "B", "B", "B", "B", "B", "B", "B", "B", "Au", "Au", "Au", "Au", "Au", "Au", "Au", "Au", "Au", "Au", "Au", "Au", "Au", "Au", "Au", "Au", "Au", "Au", "Au", "Au", "Au", "Au", "Au", "Au", "Au", "Au", "Au", "Au"], "positions_angstrom": [[-1.358, 4.221, 18.27], [-5.818, 6.679, 18.268], [-7.253, 4.087, 18.268], [-4.32, 4.162, 18.268], [-7.244, 9.2, 18.296], [-2.971, 1.731, 18.27], [-2.895, 6.719, 18.267], [-2.871, 3.369, 16.856], [-7.235, 5.821, 16.856], [-1.481, 0.846, 16.856], [-5.787, 3.352, 16.851], [-1.457, 5.859, 16.851], [-5.792, 8.354, 16.852], [-4.346, 5.854, 16.846], [-1.436, 4.182, 16.134], [-5.792, 6.681, 16.136], [-7.248, 4.171, 16.134], [-4.338, 4.187, 16.136], [-7.243, 9.2, 16.135], [-2.903, 1.682, 16.135], [-2.906, 6.694, 16.136], [-2.89, 3.352, 14.604], [-7.24, 5.846, 14.604], [-1.457, 0.838, 14.604], [-5.79, 3.348, 14.605], [-1.452, 5.856, 14.605], [-5.793, 8.359, 14.606], [-4.345, 5.854, 14.604], [-1.445, 4.183, 13.105], [-5.795, 6.689, 13.104], [-7.244, 4.178, 13.105], [-4.344, 4.181, 13.104], [-7.243, 9.2, 13.104], [-2.9, 1.674, 13.105], [-2.898, 6.692, 13.104], [-2.896, 3.346, 12.37], [-7.243, 5.853, 12.37], [-1.45, 0.836, 12.37], [-5.794, 3.344, 12.372], [-1.448, 5.855, 12.372], [-5.795, 8.363, 12.372], [-4.346, 5.854, 12.372], [-1.449, 4.182, 10.878], [-5.794, 6.691, 10.878], [-7.243, 4.182, 10.878], [-4.346, 4.182, 10.878], [-7.243, 9.2, 10.878], [-2.897, 1.673, 10.878], [-2.897, 6.691, 10.878], [-2.897, 3.345, 9.368], [-7.243, 5.854, 9.368], [-1.448, 0.836, 9.368], [-5.794, 3.345, 9.368], [-1.448, 5.854, 9.368], [-5.794, 8.363, 9.368], [-4.346, 5.854, 9.368], [-1.448, 4.182, 8.676], [-5.794, 6.69, 8.676], [-7.243, 4.182, 8.676], [-4.345, 4.182, 8.676], [-7.243, 9.2, 8.676], [-2.897, 1.672, 8.676], [-2.897, 6.69, 8.676], [-2.896, 3.345, 7.167], [-7.242, 5.854, 7.167], [-1.448, 0.836, 7.167], [-5.794, 3.345, 7.167], [-1.448, 5.854, 7.167], [-5.794, 8.363, 7.167], [-4.345, 5.854, 7.167], [-2.896, 5.017, 5.5], [-7.242, 7.526, 5.5], [-1.448, 2.508, 5.5], [-5.794, 5.017, 5.5], [-8.691, 10.036, 5.5], [-4.345, 2.508, 5.5], [-4.345, 7.526, 5.5], [-4.345, 4.181, 5.547], [-1.448, 4.181, 5.547], [-2.896, 1.672, 5.547], [-7.242, 4.181, 5.547], [-2.896, 6.69, 5.547], [-7.242, 9.199, 5.547], [-5.793, 6.69, 5.547], [-3.874, 8.649, 20.831], [-6.18, 10.435, 20.698], [-8.47, 12.38, 20.835], [-10.855, 14.043, 20.824], [-5.793, 13.371, 20.556], [-6.718, 7.633, 20.696], [-8.862, 9.5, 20.697], [-3.312, 7.107, 23.126], [-5.61, 8.945, 23.13], [-7.885, 10.732, 23.138], [-10.16, 12.53, 23.199], [-5.241, 11.817, 23.125], [-7.44, 13.644, 23.132], [-8.295, 7.871, 23.132], [-2.73, 5.588, 25.507], [-5.006, 7.38, 25.507], [-7.282, 9.173, 25.507], [-9.559, 10.965, 25.507], [-4.592, 10.248, 25.507], [-6.868, 12.04, 25.507], [-9.145, 13.832, 25.507], [-3.971, 8.695, 27.874], [-6.248, 10.487, 27.874], [-8.524, 12.279, 27.874], [-10.8, 14.071, 27.874], [-5.834, 13.354, 27.874], [-6.662, 7.619, 27.874], [-8.938, 9.412, 27.874]]}, "work_of_adhesion_is_capped": "The calculated work to part is larger than the metal's own work of cohesion, so the work of adhesion is the latter. The work to part is the interface's, and a margin of under about 0.1 J/m² doesn't settle which would break first.", "run_times": ["search of a film's placings with PET-MAD (112 atoms): 67 s on 16 vCPUs (AMD EPYC).", "r²SCAN+rVV10 relaxation of a slab, 5 runs (28 to 112 atoms): 73 to 337 s each on 16 vCPUs (AMD EPYC, Intel Xeon)."]}